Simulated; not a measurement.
{"formula": "Cs2TlMoCl6", "space_group": "Fm-3m", "property": "band gap", "method": {"name": "HSE06, without phonons or spin–orbit coupling", "program": "dft", "known_error": "In our one test on a magnet of a 4d or 5d metal HSE06's gap was about 2 eV wider than the measured one, and in 44 magnetic insulators of 3d metals it missed by 0.7 eV on average."}, "notes": ["Whether the gap is direct is judged in the zone of the magnetic cell, which is twice as large as the crystal's primitive cell and folds its bands.", "Spin–orbit coupling, which is left out, may narrow this gap.", "In our tests on 202 insulators with thallium, it took 0.15 eV off the gap in the median, and up to 1.0.", "Excitations within a partly filled d shell can absorb light far below this gap.", "An atomic sphere holds only a third to three quarters of a 4d or 5d ion's spin.", "The remaining notes are on the crystal's structure and ground state.", "r²SCAN+U+rVV10 can choose the wrong magnetic order, or give one to a crystal that really has none."], "caution": "The crystal's structure or ground state is in some doubt; see the notes after the results.", "structure": {"cell": {"a": 10.876}, "sites": [["Cs", "8c", 0.25, 0.25, 0.25], ["Tl", "4a", 0, 0, 0], ["Mo", "4b", 0.5, 0.5, 0.5], ["Cl", "24e", 0.2735, 0, 0]], "relaxed_in": "r²SCAN+U+rVV10 (U = 2.7 eV on Mo)", "starting_structure": "a calculated one from the Alexandria database"}, "values": {"band_gap_eV": 3.68, "gap_type": "indirect, but nearly direct", "least_direct_gap_eV": 3.71, "band_gap_with_spin_orbit_eV": null, "sizes_of_the_largest_moments_within_atomic_spheres_μB": {"Mo": 2.1}}, "ground_state": {"method": "r²SCAN+U+rVV10", "program": "dft", "energy_above_hull_meV_per_atom": 9, "band_gap_eV": 3.68, "band_gap_with_spin_orbit_eV": 3.42, "magnetic_order": "antiferromagnetic"}, "notes_on_the_results": {"notes": ["HSE06 with spin–orbit coupling isn't set up here for magnets. The change that the coupling makes in r²SCAN+U+rVV10 would leave a gap of 3.42 eV, but what it does to this partly filled shell there needn't hold in HSE06.", "The remaining notes are on the crystal's structure and ground state.", "The gap in r²SCAN+U+rVV10 may be too narrow, but a U on Mo or W can also open a gap in a crystal that is really a metal."]}, "run_times": {"this_property": ["HSE06 single point with band energies (20 atoms, 16 k-points, bands at 2 k-points, spin-polarised): 32 s on 16 vCPUs (AMD EPYC).", "PBEsol+U single point (20 atoms, 4 k-points, spin-polarised): 12 s on 4 vCPUs (Intel Xeon).", "HSE06 single point (20 atoms, 16 k-points, spin-polarised): 49 s on 16 vCPUs (Intel Xeon).", "Together these used 22 vCPU-minutes."]}}